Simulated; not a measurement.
{"step": "chd* → cyclo[CH2CHCHCHCHCH]* + H*", "covered_by": "Cl*, 6 in the cell, or 5.9 a nm²", "abbreviations": {"chd": "1,3-cyclohexadiene, C6H8"}, "face": "Ru(0001)", "about": "Part of a network of reactions for the thermal atomic layer deposition of Ru on itself. The slab was cut from the crystal at rev-vdW-DF2's lattice (a = 2.711, c = 4.276 Å), and is 6.4 Å thick, with its lowest 50% of atoms held. In rev-vdW-DF2's tests of this slab with Cl, CO and an adatom, a finer k-mesh than the energies' moved an energy of adsorption by up to 0.01 eV (0.5%), a wider cell (where the site was the same) by 0.01 eV (0.6%), and more held layers by 0.07 eV (3.3%), where the percentages are of those energies' mean size.", "method": "Plane-wave PAW DFT in our DFT code. rev-vdW-DF2 made the structures and vibrations, from starts that learned potentials proposed, and r²SCAN+rVV10, optB88-vdW and RPBE are single points on those structures. optB88-vdW is close kin to rev-vdW-DF2, so their agreement shows little. RPBE has no dispersion, so it binds large fragments too weakly, to the slab and to each other. A star marks what is adsorbed. Energies are electronic, with no zero-point energy unless they say so. PET-MAD ran with D3 dispersion. The slab is Ru64, with its lowest 32 atoms held, in a cell of 1.02 nm² by 22.5 Å, with a dipole correction. Its k-mesh is 2×2 shifted for structures and 3×3 shifted for energies, which are extrapolated from a Gaussian smearing of 0.2 eV. Each energy had a search for lower electronic states. rev-vdW-DF2's also tested for a magnet, and the other methods have spin only where it found one. In a bond or a structure the slab's atoms are marked (s) and the layer's (l), and z is from the slab's highest atom under the layer alone. Atoms count as bonded within 1.22 times the sum of their covalent radii plus 0.1 Å, and hollows of different stacking aren't told apart. Wavenumbers are with the slab held still, so by the reduced mass the stretch of a bond to one of its atoms is too low, by up to about half where that atom is much the lighter. The layer is held still too, so the stretch of a heavy atom's bond to one of its light atoms can be several times too low. The layer's copies are spectators, and whatever the equation names is added to them. Every structure has that same count, which stay whole on the slab but are arranged anew, and its energy is taken against the layer alone, as its own search arranged it, which needn't be the lowest way. What is added can squeeze the spectators into the rest of a small cell, which can cost more than on a wide face at this coverage. Only a metal atom that is added, bare or in a complex, may bond to spectators, and not if one of its ligands is their like. Any other bond to one counts as another species, and so as another step. Whether such a layer would form, or last at a process's temperature, isn't tested here. Each reactant and product is at its lowest found, in a cell of its own with the whole layer.", "the_layer_alone_in_rev-vdW-DF2": {"copies_by_their_bonds": {"Cl to 3 Ru": 4, "Cl to 2 Ru": 2}}, "search": "The learned potential PET-MAD began 18 scans and 40 guesses with the bonds half made, tried tops in 64 further arrangements of the spectators, and refined the lowest. DFT tried 3 of its lowest paths, and a lower one may exist. Moves between sites, of the spectators too, are taken to be faster than the step.", "known_errors": ["Against 15 barriers of small molecules on Ru, Rh, Ir and NiAl, derived from measurements (three are those of functionals that match molecular beams, one of them RPBE), the mean absolute error was 0.41 eV (46% of the mean size) in rev-vdW-DF2, 0.50 (55%) in r²SCAN+rVV10, 0.35 (39%) in optB88-vdW and 0.16 (18%) in RPBE. On average rev-vdW-DF2 put the 7 from the gas 0.56 eV (77%) too low, the 5 splittings on the surface 0.29 eV (31%) too low and the 3 recombinations 0.28 eV (22%) too high. In rev-vdW-DF2, 29 differences between them of over 0.2 eV (0.87 on average) were 58% off, and 86% had the right sign. So rev-vdW-DF2 missed our pass mark (0.2 eV and 25%, with differences under 50% off and 85% right in sign). RPBE met it. Trends between faces are barely tested. No measured case had a halogen, a precursor or a large ligand, or was on Mo or a silicide.", "That check is of clean faces. Among spectators only two values were checked, water's binding among O on Ru and CO's barrier to burning among O on Rh (with 0.44 of a layer, against the measured 0.5), and the mean absolute error was 0.18 eV (20% of the mean size) in rev-vdW-DF2, 0.33 (37%) in r²SCAN+rVV10, 0.18 (21%) in optB88-vdW and 0.27 (30%) in RPBE. These are too few for a pass.", "A lower arrangement may exist. A fragment that is no step's reactant has seldom had such a start.", "Of 161 random states and tops on covered faces, a search twice as long from another seed found one lower by over 0.1 eV for 29 (18%), by 1.12 eV at most, and only a higher one for 25. It found one for 1 of the 2 that had none.", "In 14 random cases with no spin in the narrower cells, VASP's r²SCAN+rVV10 gave the saddles' heights over their two ends within 0.008 eV of this program's on average (1.0% of their mean size), and 0.04 eV at worst."], "outcome": "The top is a saddle that was converged on DFT's forces, with a negative curvature along its mode. DFT relaxations from its two sides gave the structures before and after it. Those could stop at 0.05 eV/Å, so either may be a shelf and no true minimum.", "top_above_the_reactants_eV": {"covered": {"rev-vdW-DF2": 0.18, "r²SCAN+rVV10": 0.19, "optB88-vdW": 0.24, "RPBE": 0.28, "range": "0.10 eV, 45% of their mean size (0.06 eV without RPBE)"}, "clean": {"rev-vdW-DF2": 0.02, "r²SCAN+rVV10": 0.02, "optB88-vdW": 0.09, "RPBE": 0.1}}, "top_above_the_free_molecule_eV": {"covered": {"rev-vdW-DF2": -0.99, "r²SCAN+rVV10": -1.26, "optB88-vdW": -0.89, "RPBE": 1.29, "range": "2.55 eV, 230% of their mean size (0.37 eV without RPBE)", "signs": "differ, but only by RPBE's"}, "clean": {"rev-vdW-DF2": -2.46, "r²SCAN+rVV10": -2.87, "optB88-vdW": -2.2, "RPBE": -0.62}}, "top_above_the_products_eV": {"covered": {"rev-vdW-DF2": 0.56, "r²SCAN+rVV10": 0.6, "optB88-vdW": 0.56, "RPBE": 0.52, "range": "0.08 eV, 14% of their mean size (0.04 eV without RPBE)"}, "clean": {"rev-vdW-DF2": 0.79, "r²SCAN+rVV10": 0.84, "optB88-vdW": 0.81, "RPBE": 0.75}}, "reaction_energy_eV": {"covered": {"rev-vdW-DF2": -0.37, "r²SCAN+rVV10": -0.4, "optB88-vdW": -0.32, "RPBE": -0.24, "range": "0.16 eV, 48% of their mean size (0.08 eV without RPBE)", "signs": "agree"}, "clean": {"rev-vdW-DF2": -0.78, "r²SCAN+rVV10": -0.83, "optB88-vdW": -0.72, "RPBE": -0.64}}, "rise_of_the_top_from_the_clean_face_eV": {"rev-vdW-DF2": 1.47, "r²SCAN+rVV10": 1.61, "optB88-vdW": 1.31, "RPBE": 1.91, "range": "0.60 eV, 38% of their mean size (0.30 eV without RPBE)", "signs": "agree"}, "rates": {"about": "By transition-state theory, at kT/h over the highest in free energy of the top and the two sides, with no tunnelling, diffusion or count of equivalent paths. Where two fragments meet, a constant is per site, and is to be multiplied by both coverages. The adsorbate's atoms vibrate harmonically on a rigid slab, with imaginary modes and those under 50 cm⁻¹ raised to that, which understates the entropy of what is loosely bound. They leave out the layer's own vibrations and the entropy of its arrangements.", "°C": [200, 300, 400], "forward": {"rev-vdW-DF2_zero_point_change_to_the_top_eV": -0.13, "rev-vdW-DF2_prefactor_over_the_top_at_300_°C_per_s": "6.0e+12", "log10_rate_constant_per_s": {"rev-vdW-DF2": [12.2, 12.3, 12.5], "r²SCAN+rVV10": [12.0, 12.2, 12.4], "optB88-vdW": [11.6, 11.8, 12.0], "RPBE": [11.1, 11.4, 11.7], "range": [1.1, 0.9, 0.8], "range_without_RPBE": [0.6, 0.5, 0.5]}}, "backward": {"rev-vdW-DF2_zero_point_change_to_the_top_eV": -0.02, "rev-vdW-DF2_prefactor_over_the_top_at_300_°C_per_s": "8.2e+12", "log10_rate_constant_per_s": {"rev-vdW-DF2": [7.2, 8.2, 9.0], "r²SCAN+rVV10": [6.7, 7.9, 8.7], "optB88-vdW": [7.1, 8.2, 8.9], "RPBE": [7.6, 8.5, 9.2], "range": [0.9, 0.6, 0.5], "range_without_RPBE": [0.5, 0.3, 0.3]}}, "from_the_gas": {"about": "Of an ideal gas that is trapped at every collision, and then either leaves or takes this step, on 15 sites a nm². It assumes a free way to where the path begins, which may be a ready hole in the layer, so the real chance may be orders of magnitude lower.", "collisions_per_site_and_s_at_10_Pa": [9000.0, 8200.0, 7600.0], "log10_chance_per_collision_if_the_way_in_is_free": {"rev-vdW-DF2": [0.0, 0.0, 0.0], "r²SCAN+rVV10": [0.0, 0.0, 0.0], "optB88-vdW": [0.0, 0.0, 0.0], "RPBE": [-19.0, -16.7, -15.0], "range": [19.0, 16.7, 15.0], "range_without_RPBE": [0.0, 0.0, 0.0]}}}, "in_rev-vdW-DF2": {"apart": {"chd*": "C to 1 Ru (×4); H to 1 Ru", "cyclo[CH2CHCHCHCHCH]*": "C to 1 Ru (×5)", "H*": "H to 3 Ru"}, "along_the_path": {"before": {"eV_against_the_top_on_the_structures_mesh": -0.08, "parting_C7–H8_Å": 1.22, "bonded": "C to 1 Ru (×5); H to 1 Ru"}, "top": {"eV_against_the_top_on_the_structures_mesh": 0.0, "parting_C7–H8_Å": 1.57, "bonded": "C to 1 Ru (×5); H to 2 Ru"}, "after": {"eV_against_the_top_on_the_structures_mesh": -0.13, "parting_C7–H8_Å": 2.12, "bonded": "C to 1 Ru (×5); H to 3 Ru"}}, "at_the_top": {"bonds_to_the_slab_Å": {"C1–Ru(s)": [2.46], "C3–Ru(s)": [2.19], "C5–Ru(s)": [2.3], "C7–Ru(s)": [2.37], "H8–Ru(s)": [1.72, 1.94], "C13–Ru(s)": [2.17]}, "own_bonds_Å": {"C1–C3": 1.42, "C3–C5": 1.46, "C5–C7": 1.43, "C7–C10": 1.51, "C1–C13": 1.45, "C10–C13": 1.51}, "bader_charge_e": -0.19, "bader_charges_e": {"C1": -0.13, "C3": -0.12, "C5": -0.11, "C7": -0.08, "C10": 0.06, "C13": -0.13}, "work_function_eV": {"the_layer_alone": 5.26, "with_it": 4.93}, "wavenumbers_cm-1": "570i 155 165 191 254 283 346 405 449 505 544 567 604 796 811 848 867 879 928 936 961 1002 1063 1074 1113 1126 1160 1269 1289 1351 1360 1384 1405 1431 1602 2839 3027 3033 3050 3054 3077 3093", "to_the_nearest_spectators_Å": ["H9–Cl(l) 2.43", "H2–Cl(l) 2.49", "H11–Cl(l) 2.52"], "structure_Å": "C1 0.00 0.00 2.11; H2 -1.04 0.28 2.32; C3 0.30 -1.39 2.19; H4 -0.46 -2.06 2.59; C5 1.70 -1.80 2.22; H6 1.93 -2.83 2.48; C7 2.72 -0.82 2.46; H8 3.56 -0.39 1.20; H9 3.64 -1.20 2.90; C10 2.28 0.54 2.92; H11 3.08 1.28 2.85; H12 2.03 0.45 4.00; C13 1.05 1.00 2.18; H14 0.70 1.99 2.49; Ru(s) -0.09 -1.31 0.03; Ru(s) 2.57 -1.33 0.15; Ru(s) 4.01 1.07 0.00; Ru(s) 1.24 1.04 0.01; Cl(l) 5.07 -2.93 1.97; Cl(l) -2.95 -1.32 2.36; Cl(l) 5.47 1.24 2.05"}}, "notes": ["In RPBE the reactant lies above the free molecule at this structure, so barriers and rates from that state mean little there."], "doubts": ["The barrier to getting through the layer from the gas has no estimate here, and may be what limits this step."], "run_times": ["a search for a fragment's layers with the learned potential PET-MAD (77 atoms): 969 s on 16 vCPUs (AMD EPYC).", "anneals by molecular dynamics, and relaxations with a learned potential, and not DFT (70 atoms): 92 s on one shared H100.", "relaxations with a learned potential, and not DFT (70 atoms): 1 s on one shared H100.", "rev-vdW-DF2 relaxation of a slab in our DFT code, 4 runs (70 atoms): 33 to 39 s each on 16 vCPUs (AMD EPYC).", "rev-vdW-DF2 single point on a slab in our DFT code, with a search for lower electronic states, 3 runs (70 to 84 atoms): 41 to 527 s each on 16 vCPUs (AMD EPYC, Intel Xeon).", "a search for a fragment's poses with the learned potential PET-MAD (78 atoms): 195 s on 16 vCPUs (AMD EPYC).", "a search for a step's saddles with the learned potential PET-MAD, 2 runs (78 to 84 atoms): 578 to 938 s each on 16 vCPUs (AMD EPYC).", "a search for a fragment's poses among spectators with the learned potential PET-MAD (84 atoms): 356 s on 16 vCPUs (AMD EPYC).", "rev-vdW-DF2 search for a saddle and its ends in our DFT code, with the learned potential PET-MAD choosing the steps (84 atoms): 1,579 s on 16 vCPUs (Intel Xeon).", "r²SCAN+rVV10 single point on a slab in our DFT code, with a search for lower electronic states, 2 runs (70 to 84 atoms): 159 to 251 s each on 16 vCPUs (Intel Xeon).", "optB88-vdW single point on a slab in our DFT code, with a search for lower electronic states, 2 runs (70 to 84 atoms): 43 to 65 s each on 16 vCPUs (AMD EPYC).", "RPBE single point on a slab in our DFT code, with a search for lower electronic states, 2 runs (70 to 84 atoms): 26 to 42 s each on 16 vCPUs (AMD EPYC).", "rev-vdW-DF2 force constants of an adsorbate by finite differences in our DFT code, 3 runs (84 atoms): 430 to 770 s each on 16 vCPUs (AMD EPYC, Intel Xeon)."]}